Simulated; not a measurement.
{"formula": "Cs2Rb3IO6", "space_group": "C2/m", "property": "electric field gradients and quadrupole couplings", "method": {"name": "r²SCAN", "program": "dft", "known_error": "In our tests on 74 crystals, 83 quadrupole couplings of various elements lay typically 10% from the measured ones, and within 25% four times in five, though small ones can be far off."}, "notes": ["The gradients are for atoms at rest. Vzz is the tensor's principal value of largest size. A coupling is the size of eQVzz/h, for the isotope's tabulated quadrupole moment Q (Stone, IAEA, INDC(NDS)-0833, 2021). A site's number counts its element's sites in the structure's order.", "Spin–orbit coupling is left out, which can move the gradients at and beside I. In our tests it moved some heavy elements' by next to nothing, and Bi's in Bi₂Se₃ by over half.", "The remaining notes are on the crystal's structure and ground state.", "The gap in r²SCAN is typically 20 to 30% too narrow, by our tests."], "values": {"sites": {"Cs": {"Vzz_1e21_V_per_m2": -17.5, "asymmetry": 0.68, "isotope": "133Cs", "quadrupole_coupling_size_MHz": 1.45, "highest_NQR_line_MHz": 0.295}, "Rb1": {"Vzz_1e21_V_per_m2": -20.6, "asymmetry": 0.38, "isotope": "87Rb", "quadrupole_coupling_size_MHz": 66.6, "highest_NQR_line_MHz": 34.1}, "Rb2": {"Vzz_1e21_V_per_m2": 12.6, "asymmetry": 0.01, "isotope": "87Rb", "quadrupole_coupling_size_MHz": 40.8, "highest_NQR_line_MHz": 20.4}, "I": {"Vzz_1e21_V_per_m2": 0.43, "asymmetry": 0.72, "Vzz_axis": "towards a neighbouring O", "isotope": "127I", "quadrupole_coupling_size_MHz": 7.15, "highest_NQR_line_MHz": 1.98}, "O1": {"Vzz_1e21_V_per_m2": 15.3, "asymmetry": 0.01, "isotope": "17O", "quadrupole_coupling_size_MHz": 9.46, "highest_NQR_line_MHz": 2.84}, "O2": {"Vzz_1e21_V_per_m2": 15.3, "asymmetry": 0.01, "isotope": "17O", "quadrupole_coupling_size_MHz": 9.48, "highest_NQR_line_MHz": 2.84}}}, "structure": {"cell": {"a": 6.804, "b": 11.67, "c": 6.737, "beta": 111.98}, "sites": [["Cs", "4g", 0, 0.3249, 0], ["Rb", "2a", 0, 0, 0], ["Rb", "4h", 0, 0.1655, 0.5], ["I", "2d", 0, 0.5, 0.5], ["O", "4i", 0.3362, 0, 0.6772], ["O", "8j", 0.1805, 0.3841, 0.6775]], "relaxed_in": "r²SCAN", "starting_structure": "a calculated one from the Open Quantum Materials Database"}, "ground_state": {"method": "r²SCAN", "program": "dft", "energy_above_hull_meV_per_atom": 0, "magnetic_order": "none"}, "notes_on_the_results": {"notes": ["By Löwdin's projections, I's p orbital along the axis of Vzz holds 0.84 electrons, and the two across it 0.84 each on average. These counts move charge from anions to cations, so they compare only between sites with like neighbours, and to about 0.03 electron. In our tests an imbalance of under 0.2 electron followed the gradient poorly."]}, "run_times": {"this_property": ["r²SCAN single point with electric field gradients (12 atoms, 180 k-points): 23 s on 4 vCPUs (Intel Xeon).", "r²SCAN single point (12 atoms, 180 k-points): 37 s on 4 vCPUs (Intel Xeon).", "Together these used 4.0 vCPU-minutes."]}}